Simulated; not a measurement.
{"formula": "Sr2BiFeO6", "space_group": "P2_1/c", "property": "dielectric response", "method": {"name": "r²SCAN+U (U = 2.5 eV on Fe) finite displacements for the vibrations and the Born charges, by forces and Berry phases, and HSE06 perturbation theory for the electronic permittivity, at 0 K, in its magnetic order", "program": "dft", "known_error": "In our tests of this method on magnetic insulators in which HSE06 gave a value, most of them with a U, the electronic permittivity was typically 5% from the measured one (12 crystals, whose mean errors reached 10%), and the static one typically 7% (15, many measured at room temperature, whose mean errors reached 21%)."}, "notes": ["Perturbation theory here doesn't take r²SCAN with spin, so the electronic permittivity is HSE06's, on the same structure.", "The indices and the reflectance, at normal incidence, hold well below the gap and above the vibrations, and the polarisability is by Clausius and Mossotti's relation. A single permittivity is a mean over directions, and the single index and the reflectance follow from the mean electronic permittivity. The principal indices are listed lowest first, and the birefringence is their spread.", "Tensors have x along a and y in the plane of a and b, and a Born tensor is that of the atom at its site's listed position, with a row for each direction of the field. An element's sites are numbered in the structure's order.", "The listed frequencies are harmonic, at Γ and transverse, with each degenerate set given once. Stability away from Γ wasn't calculated.", "The values leave out spin–orbit coupling.", "The remaining notes are on the crystal's structure and ground state.", "In our tests on oxides, the gap in r²SCAN with a U missed measured ones by 0.5 eV on average, and was about as often too wide as too narrow.", "r²SCAN+U can choose the wrong magnetic order, or give one to a crystal that really has none."], "caution": "Some of these results are doubtful; see the notes after them.", "structure": {"cell": {"a": 5.726, "b": 5.735, "c": 9.886, "beta": 125.24}, "sites": [["Sr", "4e", 0.2567, 0.0287, 0.7507], ["Bi", "2a", 0, 0, 0], ["Fe", "2d", 0.5, 0, 0.5], ["O", "4e", 0.1898, 0.013, 0.2559], ["O", "4e", 0.2571, 0.7122, 0.0349], ["O", "4e", 0.3237, 0.2223, 0.0354]], "relaxed_in": "r²SCAN+U (U = 2.5 eV on Fe)", "starting_structure": "a calculated one from the Alexandria database"}, "values": {"static_permittivity": 23.2, "electronic_permittivity": 5.2, "ionic_permittivity": 18.0, "refractive_index": 2.28, "principal_refractive_indices": [2.263, 2.265, 2.31], "birefringence": 0.047, "reflectance_below_the_gap": 0.152, "electronic_polarisability_Å3_per_formula_unit": 18.5, "static_permittivity_tensor": [[22.0, 0, 0.1], [0, 24.8, 0], [0.1, 0, 22.8]], "electronic_permittivity_tensor": [[5.13, 0, 0.02], [0, 5.12, 0], [0.02, 0, 5.34]], "born_charges_e": [{"site": "Sr", "mean": 2.49, "tensor": [[2.54, -0.15, 0.05], [-0.2, 2.47, 0.02], [-0.04, -0.02, 2.47]]}, {"site": "Bi", "mean": 5.17, "tensor": [[5.21, -0.38, 0.66], [0.4, 5.24, 0.03], [-0.55, 0.1, 5.06]]}, {"site": "Fe", "mean": 4.6, "tensor": [[4.6, -0.36, -0.58], [0.36, 4.62, -0.02], [0.51, -0.09, 4.57]]}, {"site": "O1", "mean": -2.43, "tensor": [[-1.93, 0.02, -0.11], [-0.11, -1.76, 0.02], [-0.02, 0, -3.6]]}, {"site": "O2", "mean": -2.47, "tensor": [[-2.8, 0.91, 0.01], [0.92, -2.77, 0.05], [0.05, 0.03, -1.84]]}, {"site": "O3", "mean": -2.48, "tensor": [[-2.71, -0.87, 0.02], [-0.95, -2.87, 0.08], [0.03, 0.1, -1.85]]}], "infrared_active_frequencies_cm-1": [86, 91, 107, 125, 128, 134, 138, 145, 150, 203, 211, 214, 218, 218, 221, 251, 253, 255, 261, 262, 295, 297, 303, 314, 338, 359, 420, 521, 524, 530, 535, 539, 543], "permittivity_that_each_adds": [0.3, 0.3, 0.1, 0.24, 0.73, 0.01, 1.4, 0.66, 0.6, 0.79, 0.05, 0.24, 1.37, 2.37, 2.23, 0.57, 1.74, 0.25, 0.0, 0.51, 0.01, 0.89, 0.93, 0.33, 0.01, 0.01, 0.04, 0.01, 0.48, 0.0, 0.02, 0.43, 0.38], "other_optical_frequencies_cm-1": [94, 113, 116, 129, 132, 138, 149, 161, 171, 227, 257, 269, 292, 311, 358, 373, 378, 404, 460, 460, 464, 586, 632, 663], "highest_polar_longitudinal_frequency_cm-1": 648}, "ground_state": {"method": "r²SCAN+U", "program": "dft", "energy_above_hull_meV_per_atom": 0, "magnetic_order": "antiferromagnetic"}, "notes_on_the_results": {"notes": ["Of the 18.0 that the ions add to the mean permittivity, 2.37 comes from the vibration at 218 cm⁻¹ (kinetic energy 68% O, 19% Bi and 12% Fe), 2.23 from that at 221 cm⁻¹ (73% O, 13% Fe and 13% Bi) and 1.74 from that at 253 cm⁻¹ (62% O and 28% Fe). The lowest vibration that adds 0.1 or more is at 86 cm⁻¹ (48% Sr, 39% Bi and 12% O), and adds 0.30. The polar vibrations' mean frequency, weighted by what each adds and taken over inverse squares, is 189 cm⁻¹.", "The lowest optical vibration's kinetic energy is 48% Sr, 39% Bi and 12% O, and the highest one's 100% O.", "Where the gap without exact exchange is narrow or closed, as it is here, HSE06's electronic permittivity can be far off.", "The structure's symmetry forbids piezoelectricity.", "For comparison, the crystal was relaxed again and calculated wholly in PBEsol, with a U of 3.5 eV on Fe. Its volume there is 0.6% smaller. Its gap on the k-mesh is then 0.60 eV. That gives a mean electronic permittivity of 7.57 and a static one of 27.0, with the lowest vibration at 81 cm⁻¹. That relaxation, and any run in PBEsol with phonons or Berry phases, count in this record's times, but not in its values."]}, "run_times": {"this_property": ["r²SCAN+U finite-difference Γ-point phonons with their ground state (20 atoms, 96 k-points, spin-polarised): 17 min on 16 vCPUs (AMD EPYC).", "r²SCAN+U single point with Berry-phase polarisation, 31 runs (20 atoms, 245 k-points, spin-polarised): 45 to 93 s each on 16 vCPUs, summing to 34 min.", "HSE06 single point (20 atoms, 36 k-points, spin-polarised): 48 s on 16 vCPUs (AMD EPYC).", "HSE06 DFPT permittivity and Born charges with their ground state (20 atoms, 36 k-points, further k-points of its own for the field's response, spin-polarised): 13 min on 32 vCPUs (AMD EPYC).", "PBEsol+U single point (20 atoms, 36 k-points, spin-polarised): 18 s on 4 vCPUs (AMD EPYC).", "PBEsol+U single point, 2 runs (20 atoms, spin-polarised): 20 s (150 k-points) and 30 s (192 k-points) on 16 vCPUs (AMD EPYC).", "PBEsol+U relaxation (20 atoms, 72 k-points, spin-polarised, 5 steps): 18 s on 16 vCPUs (AMD EPYC).", "PBEsol+U single point with band energies, 3 runs (20 atoms, 150 k-points, spin-polarised): from 22 s (bands at 15 k-points) to 45 s (bands at 260 k-points) on 16 vCPUs (AMD EPYC), summing to 90 s.", "PBEsol+U DFPT Γ-point phonons, permittivity and Born charges with their ground state (20 atoms, 150 k-points, further k-points of its own for the field's response, spin-polarised): 11 min on 16 vCPUs (AMD EPYC).", "Together these used 25 vCPU-hours."]}}